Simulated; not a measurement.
{"formula": "Ba2Sr6Ca3", "space_group": "Immm", "property": "plasma frequency and Fermi velocity", "method": {"name": "r²SCAN", "program": "The DFT code and BoltzTraP2 26.3.1", "known_error": "In our tests on 28 metals, its plasma frequencies missed the measured ones by 13% in the median and were mostly too high, most of all in the magnets Fe and FeSn, at 1.7 and 2.6 times the measured."}, "notes": ["BoltzTraP2 interpolated the bands from 1173 irreducible k-points. The sums over the Fermi surface are at 300 K, without spin–orbit coupling. The plasma frequency is Drude's, unscreened. All electrons are taken to have one mean free path λ, which isn't calculated. Correlations that make electrons heavier are left out.", "These are the figures of the magnetic order that is given, and can change much with that order."], "caution": "The crystal's structure or ground state is in some doubt; see the notes after the results.", "values": {"plasma_frequency_eV": 1.69, "rms_fermi_velocity_1e5_m_per_s": 2.68, "resistivity_times_mean_free_path_1e-16_ohm_m2": 50.2, "lowest_plasma_frequency_eV": 1.33, "highest_plasma_frequency_eV": 1.94, "resistivity_times_mean_free_path_along_best_axis_1e-16_ohm_m2": 37.2, "resistivity_times_mean_free_path_along_worst_axis_1e-16_ohm_m2": 73.6}, "structure": {"cell": {"a": 6.711, "b": 9.197, "c": 20.214}, "sites": [["Ba", "4i", 0, 0, 0.1727], ["Sr", "4g", 0, 0.2675, 0], ["Sr", "8l", 0, 0.2272, 0.3581], ["Ca", "2b", 0, 0.5, 0.5], ["Ca", "4j", 0.5, 0, 0.3097]], "relaxed_in": "r²SCAN", "starting_structure": "a calculated one from the Alexandria database"}, "ground_state": {"method": "r²SCAN", "program": "dft", "energy_above_hull_meV_per_atom": 78, "magnetic_order": "ferrimagnetic", "kind_of_order_is_decided_in_this_method": false}, "notes_on_the_results": {"notes": ["The plasma frequency is 1.94 eV along a, 1.73 along b and 1.33 along c, with a root mean square of 1.69.", "The resistivity times λ is 37.2 × 10⁻¹⁶ Ω m² along a, 51.8 along b and 73.6 along c, with a harmonic mean of 50.2.", "The mean plasma frequency is 1.29 eV for the majority spin and 1.08 eV for the minority spin, which add in squares. In these sums the two spins have 0.46 and 0.40 states per eV and atom, with root-mean-square velocities of 2.82 and 2.51 × 10⁵ m/s. With one relaxation time, the current's spin polarisation is 18%, in favour of the majority spin.", "The remaining notes are on the crystal's structure and ground state.", "Started from a learned potential's guess instead, DFT relaxes the crystal into another form, with space group Immm and 55.79 Å³ per atom, which is 3 meV per atom lower.", "Another structure of this formula, one from Alexandria in space group R-3m, lies 56 meV per atom below the crystal.", "DFT often gives a metal weak moments that the real one lacks, so this one's may not be real."]}, "run_times": {"this_property": ["r²SCAN single point with band energies, 10 runs (11 atoms, 144 k-points, spin-polarised): from 36 s (bands at 65 k-points) to 2.6 min (bands at 587 k-points) on 16 vCPUs, summing to 16 min.", "BoltzTraP2, band interpolation and Boltzmann transport, 5 runs (11 atoms, 20 bands): from 3 s (30 irreducible k-points) to 15 s (1,173 irreducible k-points) on 4 vCPUs (AMD EPYC), summing to 31 s.", "Together these used 4.4 vCPU-hours."]}}